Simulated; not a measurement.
{"material": "AlN with Li on 4.17% of the cation sites and Ti on 8.33% of the cation sites, stress-free", "wanted": "its permittivity, stiffness and piezoelectric constants", "series": ["AlN with n Li on cation sites and 2n Ti on cation sites, in a cell of 48 formula units, stress-free: the number n changes", "AlN with 2 Li on cation sites and 4 X on cation sites, in a cell of 48 formula units, stress-free: the element X changes"], "method": "Plane-wave PAW DFT in our DFT code, at 0 K, in a neutral periodic cell of 48 formula units, Al42Ti4Li2N48, with a smooth cutoff centred at 570 eV (510 in HSE06). Structures were searched with the learned potential PET-MAD, and relaxed on the forces of r²SCAN+rVV10. The cations are in one fixed quasi-random arrangement. The cell's a and c are relaxed, and it keeps its hexagonal shape. Values in r²SCAN, PBEsol, LDA and HSE06 are each relaxed again in that functional, on its own lattice. Gaps are between the last filled and the first empty level on four k-points that include Γ, after a search for lower electronic states. Optical permittivities and Born charges are by perturbation theory, on k-points that our DFT code refines. The ions' harmonic response, the stiffness and the Berry phases are by finite differences on the k-point (¼, ¼, ¼), and in HSE06 on those four points.", "definitions": "Permittivities are relative and at fixed strain, stiffnesses are at fixed field, and piezoelectric constants are the proper ones. All are those of one domain, with no part from moving walls, hopping defects or a change of phase. Axis 3 is c, from a cation to the anion that it bonds along c, and the tensors are averaged about it. d33f = e33/C33 and e31f = e31 − e33·C13/C33 are a clamped film's, kt² = e33²/(e33² + ε₀·ε33·C33), and the sound speed is the longitudinal one at open circuit. The effective polar frequency is that at which one vibration with all the Born charges' strength would give the ions' part of the permittivity. The shifts are means along axis 3, for a field or a strain along it, and linearity is tested only there. Coordinations are Hoppe's effective ones.", "known_errors": ["Mean errors of r²SCAN+rVV10 against measurements at room temperature, with marks that were set beforehand: undoped wurtzites' stiffness, 5% on 15 values (mark 10%); undoped wurtzites' piezoelectric constants, 17% on 6 values (mark 20%); undoped wurtzites' static permittivity, 8% on 5 values (mark 15%); AlScN's stiffness, 5% on 14 values (mark 10%) and 8% on 6 changes with doping (mark 50%); AlScN's piezoelectric constants e, 10% on 11 values (mark 20%) and 22% on 2 changes with doping (mark 50%); AlScN's piezoelectric constants d, 13% on 7 values (mark 30%); d33 in wurtzite alloys other than AlScN, 57% on 4 values (mark 30%), which misses; their gain in d33, 37% on 6 changes with doping (mark 50%); AlN alloys' coupling, 36% on 7 values (mark 30%) and 65% on 2 changes with doping (mark 50%), which misses; AlN alloys' sound speed, 6% on 5 values (mark 7%) and 20% on 3 changes with doping (mark 50%); AlN alloys' static permittivity, 19% on 8 values (mark 20%); wurtzites' optical permittivity, 12% on 11 values (mark 10%) and 37% on 5 changes with doping (mark 50%), which misses.", "For AlN and its alloys alone, the sizes were off by these amounts: static permittivity −35 to +15% (9 values); constants e −13 to +24% (14 values); constants d −22 to +28% (9 values); coupling −4 to +94% (7 values); stiffness −16 to +14% (19 values); optical permittivity −6 to −3% (3 values).", "Most alloys' measured values are films' or resonators', and laboratories differ by up to about half, so that error may not all be the method's. Strained films, GaN's piezoelectric constants and hosts other than AlN, GaN and ZnO weren't checked against measurements.", "Against denser k-meshes, in three alloys, the semilocal permittivities, stiffnesses and e33 moved by 0.2% at most, and the shears' e by under 2%.", "In 8 polar cells VASP, along our DFT code's patterns of shifts, differed on average by 12.6% in the ions' part of ε33, 1.2% in e33 and 0.3% in C33.", "In 12 nitride alloys, the standard deviation between two or three quasi-random arrangements was 0 to 8% in e33, 1 to 12% in d33f and 0 to 5% in ε33."], "phases": {"wurtzite": {"static_permittivity_33": {"r²SCAN+rVV10": 10.51, "r²SCAN": 10.53, "PBEsol": 11.31, "LDA": 11.04, "HSE06": 10.46}, "static_permittivity_11": {"r²SCAN+rVV10": 8.56, "r²SCAN": 8.59, "PBEsol": 9.13, "LDA": 8.93, "HSE06": 8.5}, "optical_permittivity_33": {"r²SCAN+rVV10": 4.82, "r²SCAN": 4.81, "PBEsol": 5.28, "LDA": 5.2, "HSE06": 4.65}, "optical_permittivity_11": {"r²SCAN+rVV10": 4.56, "r²SCAN": 4.55, "PBEsol": 4.96, "LDA": 4.89, "HSE06": 4.43}, "e33_C_per_m2": {"r²SCAN+rVV10": 1.64, "r²SCAN": 1.58, "PBEsol": 1.74, "LDA": 1.82, "HSE06": 1.65}, "e31_C_per_m2": {"r²SCAN+rVV10": -0.57, "r²SCAN": -0.54, "PBEsol": -0.61, "LDA": -0.64, "HSE06": -0.56}, "e15_C_per_m2": {"r²SCAN+rVV10": -0.27, "r²SCAN": -0.25, "PBEsol": -0.29, "LDA": -0.31, "HSE06": -0.26}, "d33_pm_per_V": {"r²SCAN+rVV10": 6.9, "r²SCAN": 6.6, "PBEsol": 8.4, "LDA": 8.5, "HSE06": 7.0}, "d31_pm_per_V": {"r²SCAN+rVV10": -2.7, "r²SCAN": -2.6, "PBEsol": -3.3, "LDA": -3.3, "HSE06": -2.7}, "d15_pm_per_V": {"r²SCAN+rVV10": -2.4, "r²SCAN": -2.2, "PBEsol": -2.9, "LDA": -2.9, "HSE06": -2.3}, "d33f_pm_per_V": {"r²SCAN+rVV10": 5.05, "r²SCAN": 4.87, "PBEsol": 5.86, "LDA": 5.9, "HSE06": 5.09}, "e31f_C_per_m2": {"r²SCAN+rVV10": -1.14, "r²SCAN": -1.08, "PBEsol": -1.27, "LDA": -1.35, "HSE06": -1.15}, "thickness_coupling_kt2_percent": {"r²SCAN+rVV10": 8.2, "r²SCAN": 7.6, "PBEsol": 9.3, "LDA": 9.9, "HSE06": 8.3}, "C33_GPa": {"r²SCAN+rVV10": 325, "r²SCAN": 326, "PBEsol": 297, "LDA": 309, "HSE06": 323}, "C11_GPa": {"r²SCAN+rVV10": 367, "r²SCAN": 366, "PBEsol": 340, "LDA": 357, "HSE06": 367}, "C12_GPa": {"r²SCAN+rVV10": 136, "r²SCAN": 133, "PBEsol": 132, "LDA": 140, "HSE06": 136}, "C13_GPa": {"r²SCAN+rVV10": 114, "r²SCAN": 111, "PBEsol": 113, "LDA": 120, "HSE06": 115}, "C44_GPa": {"r²SCAN+rVV10": 112, "r²SCAN": 112, "PBEsol": 102, "LDA": 106, "HSE06": 113}, "sound_speed_along_c_km_per_s": {"r²SCAN+rVV10": 10.36, "r²SCAN": 10.36, "PBEsol": 9.99, "LDA": 10.1, "HSE06": 10.33}, "gap_eV": {"r²SCAN+rVV10": 2.41, "r²SCAN": 2.41, "PBEsol": 2.1, "LDA": 2.09, "HSE06": 3.51}, "lattice_constants_A": {"r²SCAN+rVV10": [3.128, 4.975], "r²SCAN": [3.132, 4.983], "PBEsol": [3.137, 4.98], "LDA": [3.112, 4.939], "HSE06": [3.129, 4.97]}, "what_explains_them_in_r²SCAN+rVV10": {"c_over_a": 1.59, "mean_u": 0.3832, "least_and_most_buckling_of_a_column_A": [0.5, 0.64], "volume_per_cation_site_A3": 21.08, "density_g_per_cm3": 3.3, "by_element": {"Al": {"coordination": 4.0, "bond_A": 1.889, "bader_charge_e": 2.5, "born_charge_11_33_e": [2.59, 2.74], "shift_against_N_pm_per_MV_per_cm": 0.23, "shift_against_N_pm_per_percent_of_strain": 0.97}, "Ti": {"coordination": 4.0, "bond_A": 1.916, "bader_charge_e": 2.05, "born_charge_11_33_e": [3.35, 3.78], "shift_against_N_pm_per_MV_per_cm": 0.29, "shift_against_N_pm_per_percent_of_strain": 1.67}, "Li": {"coordination": 3.9, "bond_A": 2.017, "bader_charge_e": 0.87, "born_charge_11_33_e": [0.88, 0.94], "shift_against_N_pm_per_MV_per_cm": 0.16, "shift_against_N_pm_per_percent_of_strain": 1.11}, "N": {"coordination": 3.9, "bond_A": 1.896, "bader_charge_e": -2.39, "born_charge_11_33_e": [-2.58, -2.75]}}, "largest_shear_stress_that_the_held_shape_leaves_GPa": 0.2, "effective_polar_frequency_11_33_per_cm": [655, 584], "ions'_part_of_the_permittivity_33": {"linear": 5.68, "between fields of ±1 MV/cm": 5.68}, "with_the_ions_clamped": {"e33_C_per_m2": -0.52, "C33_GPa": 440}, "ions'_part_of_e33_C_per_m2": {"linear": 2.16, "between strains of ±0.5%": 2.17}}}}, "changes": {"from": "AlN, stress-free", "the wurtzite phase's static permittivity along c": {"r²SCAN+rVV10": 1.36, "r²SCAN": 1.36, "PBEsol": 1.52, "LDA": 1.51, "HSE06": 1.31, "methods_agree_on_the_sign": "yes"}, "the wurtzite phase's e33, in C/m²": {"r²SCAN+rVV10": 0.13, "r²SCAN": 0.12, "PBEsol": 0.15, "LDA": 0.18, "HSE06": 0.12, "methods_agree_on_the_sign": "yes"}, "the wurtzite phase's d33 with its plane clamped, in pm/V": {"r²SCAN+rVV10": 1.13, "r²SCAN": 1.06, "PBEsol": 1.38, "LDA": 1.47, "HSE06": 1.07, "methods_agree_on_the_sign": "yes"}, "the wurtzite phase's thickness coupling kt², in %": {"r²SCAN+rVV10": 1.4, "r²SCAN": 1.2, "PBEsol": 1.7, "LDA": 2.0, "HSE06": 1.2, "methods_agree_on_the_sign": "yes"}, "the wurtzite phase's C33, in GPa": {"r²SCAN+rVV10": -59, "r²SCAN": -58, "PBEsol": -57, "LDA": -62, "HSE06": -58, "methods_agree_on_the_sign": "yes"}}, "r²SCAN+rVV10_structure_of_the_wurtzite_phase": {"cell_A": [[9.384, 0.0, 0.0], [0.0, 10.836, 0.0], [0.0, 0.0, 9.95]], "fractional_positions": {"Al": "0.9992 0.9985 0.0010; 0.1656 0.2494 0.0004; 0.0017 0.1640 0.2512; 0.1665 0.4161 0.2473; 0.9966 0.9991 0.5023; 0.1625 0.2497 0.5032; 0.9990 0.1653 0.7521; 0.1629 0.4158 0.7520; 0.0016 0.5032 0.9963; 0.1692 0.7478 0.9990; 0.9986 0.6725 0.2491; 0.1652 0.9150 0.2453; 0.9976 0.5033 0.5021; 0.1633 0.7488 0.5047; 0.0019 0.6702 0.7501; 0.1633 0.9125 0.7515; 0.3337 0.9978 0.0017; 0.5000 0.2473 0.0018; 0.3317 0.1670 0.2473; 0.5003 0.4146 0.2480; 0.5034 0.2480 0.5001; 0.3304 0.1658 0.7529; 0.3310 0.5039 0.0025; 0.4983 0.7483 0.0025; 0.3367 0.6711 0.2413; 0.5017 0.9135 0.2455; 0.5062 0.7479 0.5040; 0.5028 0.9131 0.7515; 0.6671 0.9982 0.0005; 0.8335 0.2490 0.9991; 0.6652 0.1633 0.2502; 0.6703 0.9988 0.5021; 0.8333 0.2480 0.5021; 0.6698 0.1639 0.7528; 0.8362 0.4163 0.7525; 0.6683 0.5040 0.9988; 0.8336 0.7502 0.0035; 0.8335 0.9133 0.2490; 0.6693 0.5054 0.4985; 0.8312 0.7484 0.4998; 0.6658 0.6733 0.7481; 0.8341 0.9151 0.7504", "Ti": "0.3333 0.9987 0.4963; 0.4993 0.4176 0.7478; 0.3325 0.5019 0.4924; 0.8322 0.4181 0.2456", "Li": "0.3330 0.6747 0.7532; 0.6675 0.6723 0.2505", "N": "0.0006 0.0016 0.1919; 0.1656 0.2503 0.1919; 0.9995 0.1661 0.4425; 0.1603 0.4147 0.4397; 0.9994 0.0021 0.6921; 0.1651 0.2490 0.6929; 0.9997 0.1666 0.9425; 0.1671 0.4156 0.9422; 0.0040 0.5023 0.1885; 0.1661 0.7504 0.1924; 0.9998 0.6653 0.4403; 0.1634 0.9166 0.4390; 0.9995 0.4995 0.6918; 0.1559 0.7558 0.6873; 0.0003 0.6667 0.9402; 0.1668 0.9174 0.9427; 0.3323 0.0021 0.1947; 0.4988 0.2478 0.1927; 0.3324 0.1715 0.4415; 0.5055 0.4138 0.4422; 0.3325 0.0008 0.6900; 0.5008 0.2453 0.6918; 0.3328 0.1663 0.9426; 0.4986 0.4154 0.9418; 0.3337 0.4972 0.1976; 0.4930 0.7563 0.1885; 0.3330 0.6706 0.4391; 0.5028 0.9179 0.4402; 0.3297 0.4873 0.6813; 0.5088 0.7566 0.6886; 0.3333 0.6646 0.9549; 0.5000 0.9188 0.9414; 0.6673 0.0004 0.1915; 0.8339 0.2454 0.1918; 0.6674 0.1659 0.4418; 0.8331 0.4151 0.4426; 0.6681 0.0017 0.6918; 0.8333 0.2505 0.6927; 0.6667 0.1671 0.9428; 0.8347 0.4162 0.9433; 0.6654 0.4862 0.1857; 0.8445 0.7558 0.1875; 0.6680 0.6655 0.4526; 0.8337 0.9167 0.4418; 0.6700 0.4989 0.6925; 0.8354 0.7506 0.6921; 0.6676 0.6669 0.9399; 0.8332 0.9179 0.9404"}}, "run_times": ["one phase's search with PET-MAD, and its r²SCAN+rVV10 relaxations in our DFT code, 2 runs (96 atoms): 235 to 273 s each on 8 vCPUs (Intel Xeon).", "r²SCAN+rVV10 relaxations and responses to fields and strains, for 1 phase, in our DFT code (96 atoms): 763 s on 16 vCPUs (Intel Xeon).", "the phases relaxed again in r²SCAN, in our DFT code, with steps from PET-MAD (96 atoms): 76 s on 8 vCPUs (Intel Xeon).", "r²SCAN relaxations and responses to fields and strains, for 1 phase, in our DFT code (96 atoms): 576 s on 16 vCPUs (Intel Xeon).", "the phases relaxed again in PBEsol, in our DFT code, with steps from PET-MAD (96 atoms): 87 s on 8 vCPUs (Intel Xeon).", "PBEsol relaxations and responses to fields and strains, for 1 phase, in our DFT code (96 atoms): 284 s on 16 vCPUs (Intel Xeon).", "the phases relaxed again in LDA, in our DFT code, with steps from PET-MAD (96 atoms): 59 s on 8 vCPUs (Intel Xeon).", "LDA relaxations and responses to fields and strains, for 1 phase, in our DFT code (96 atoms): 217 s on 16 vCPUs (Intel Xeon).", "HSE06 relaxations and responses to fields and strains, for 1 phase, in our DFT code (96 atoms): 5,080 s on 16 vCPUs (Intel Xeon)."]}